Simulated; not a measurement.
{"formula": "Eu3OsO7", "space_group": "Cmcm", "property": "Bader charges", "method": {"name": "r²SCAN, with Bader's analysis of the density", "program": "our DFT code", "known_error": "In our tests on over 100 crystals, our DFT code's and VASP's mean charges of an element differed by 0.01 e in the median, and by about 0.3 e at most, in perchlorates, where our DFT code's match a calculation with all the electrons."}, "notes": ["Sites are numbered by element in the order of the structure's list, and are given only where an element's atoms differ by 0.05 e or more.", "A range is over the atoms of one site, which the magnetic order or its distortion makes unlike.", "A Bader charge is not an oxidation state: in a salt it's usually smaller, and in an alloy it also counts how the atoms share the space.", "Our own script averages the atoms' charges, and gives any maximum of the density on a bond between two like atoms of a non-metal or metalloid to those atoms.", "Electrons between the atoms, as in an electride, count as an atom's unless the density has a maximum there.", "The values leave out spin–orbit coupling.", "The remaining notes are on the crystal's structure and ground state.", "r²SCAN can make the volume of a compound of divalent Eu 5% too small. It also binds trivalent Eu too weakly, by about 0.6 eV for each Eu atom beyond its usual error, in our test against measurement.", "The magnetic orders were compared without spin–orbit coupling, which is strong on Os, and can change which is lowest.", "r²SCAN can give a metal moments that are too large, or that the real one lacks, and can choose the wrong order."], "caution": "The crystal's structure or ground state is in some doubt; see the notes after the results.", "values": {"mean_charges_e": {"Eu": 2.05, "Os": 2.42, "O": -1.22}, "charges_of_unlike_sites_e": {"Os": {"from": 2.36, "to": 2.48}, "O1": -1.12, "O2": -1.31, "O3": -1.2}, "mean_basin_volumes_Å3": {"Eu": 15.2, "Os": 10.5, "O": 13.1}}, "structure": {"cell": {"a": 10.776, "b": 7.33, "c": 7.495}, "sites": [["Eu", "4a", 0, 0, 0], ["Eu", "8g", 0.2288, 0.2971, 0.25], ["Os", "4b", 0, 0.5, 0], ["O", "4c", 0, 0.4285, 0.25], ["O", "8g", 0.1318, 0.0263, 0.25], ["O", "16h", 0.1252, 0.3122, 0.5359]], "relaxed_in": "r²SCAN", "starting_structure": "a calculated one from the Materials Project"}, "ground_state": {"method": "r²SCAN", "program": "our DFT code", "energy_above_hull_meV_per_atom": 0, "magnetic_order": "ferrimagnetic", "kind_of_order_is_decided_in_this_method": false}, "notes_on_the_results": {"notes": ["The remaining notes are on the crystal's structure and ground state.", "Its Eu has a moment of about 6 μB, which marks it as trivalent, or nearly so. The real trivalent ion has no moment in its ground state, since its orbital moment, which is left out here, cancels its spin. r²SCAN also puts its one empty majority-spin 4f level at or just above the Fermi level, which closes any real gap or makes it far too narrow.", "The magnetic order is undecided, since the lowest states are too close to rank with confidence.", "In its magnetic order, a distortion shifts atoms by up to 0.02 Å, which is averaged out in the structure that is given.", "r²SCAN puts europium's filled 4f states too high, which often closes a gap, and then makes its magnetic order unreliable. In that functional the crystal's electrons nearly fill whole bands, so the real one may well be a semiconductor."]}, "run_times": {"this_property": ["Our DFT code, r²SCAN single point with Bader charges (22 atoms, 300 k-points, spin-polarised): 4.3 min on 16 vCPUs (AMD EPYC)."]}}